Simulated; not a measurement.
{"formula": "NaInSeS", "space_group": "I2_12_12_1", "property": "relaxed structure and formation energy", "method": {"name": "r²SCAN+rVV10", "program": "dft"}, "notes": ["A learned potential took the relaxation's first steps, and DFT finished it. No distortion of lower symmetry was looked for, except any that an order of spins or orbitals brings, so the crystal may be unstable against one.", "The hull is built from a list of measured and predicted phases of these elements, in the same method. Most of those were relaxed by a learned potential and then loosely by DFT, which in a few left the potential's cell as it was.", "The formation energy is relative to bcc Na, fcc In, trigonal Se and orthorhombic S₈.", "The gap in r²SCAN+rVV10 is typically 20 to 30% too narrow, by our tests."], "values": {"formation_energy_eV_per_atom": -1.01, "energy_above_hull_meV_per_atom": 57, "cohesive_energy_eV_per_atom": 3.4, "band_gap_eV": 2.16, "gap_is_direct": true, "least_direct_gap_eV": 2.16, "density_g_per_cm3": 3.77, "volume_Å3_per_atom": 27.4, "magnetic_order": "none", "dimensions_of_bonding": 3, "is_polar": false, "nearest_neighbours_Å": {"In–S": 2.47, "In–Se": 2.58, "Na–S": 2.77}, "neighbours": {"Na": "2 S at 2.77 Å and 2 Se at 2.87 Å [NaS₂Se₂, with angles of 98, 103, 120 and 137°]", "In": "2 S at 2.47 Å and 2 Se at 2.58 Å [InS₂Se₂ tetrahedron, angles 103 to 122°]", "Se": "2 In at 2.58 Å (110° apart) and 2 Na at 2.87 Å", "S": "2 In at 2.47 Å (111° apart) and 2 Na at 2.77 Å"}, "shortest_distances_of_other_pairs_Å": {"Na–Na": 3.88}, "lowest_mixture_of_other_formulas": [{"formula": "NaInS2", "space_group": "R-3m", "share_of_atoms": 0.5, "formation_energy_eV_per_atom": -1.121, "structure_is_from": "the Materials Project"}, {"formula": "NaInSe2", "space_group": "R-3m", "share_of_atoms": 0.5, "formation_energy_eV_per_atom": -1.013, "structure_is_from": "the Materials Project"}], "energy_above_that_mixture_meV_per_atom": 57}, "structure": {"cell": {"a": 6.614, "b": 6.742, "c": 9.832}, "sites": [["Na", "4c", 0, 0.25, 0.1028], ["In", "4c", 0, 0.25, 0.6214], ["Se", "4a", 0.7244, 0, 0.25], ["S", "4b", 0.25, 0.957, 0]], "relaxed_in": "r²SCAN+rVV10", "before_relaxation": {"source": "a calculated one from the Open Quantum Materials Database", "space_group": "I2_12_12_1", "cell": {"a": 6.443, "b": 6.541, "c": 11.19}, "sites": [["Na", "4c", 0, 0.25, 0.1134], ["In", "4c", 0, 0.25, 0.621], ["Se", "4a", 0.7235, 0, 0.25], ["S", "4b", 0.25, 0.9573, 0]]}}, "notes_on_the_results": {"notes": ["Through its 2 Se and 2 S, Na shares corners with 4 Na (Na–S/Se–Na 89 to 101°) and 8 In. Through its 2 Se and 2 S, In shares corners with 8 Na and 4 In (In–S/Se–In 110 to 111°).", "Another structure of this formula, one from OQMD in space group Cc, lies 1 meV per atom below the crystal, which counts as a tie, and has nearly the same volume.", "No moments survive from a start with parallel spins.", "The band gap is direct, at Γ."], "on_the_method": {"known_error": "On compounds with a large volume per atom in our tests, it missed measured formation enthalpies by 0.06 eV per atom and volumes by 1.7% on average. Its competing phases and elements may have used any of our builds. Put on one zero, their energies agreed within 0.13 meV per atom in nine of ten, but about one magnetic run in fifty ended in another state."}}, "run_times": {"relaxation_and_ground_state": ["The learned potential PET-MAD, first guess at the structure, which DFT may not use (8 atoms): 15 s on 4 vCPUs (AMD EPYC).", "r²SCAN+rVV10 single point, 2 runs (8 atoms): 11 s (48 k-points, spin-polarised) and 13 s (200 k-points) on 4 vCPUs (AMD EPYC).", "r²SCAN+rVV10 relaxation, 2 runs (8 atoms, 48 k-points): 8 s (2 steps) and 17 s (8 steps) on 4 vCPUs (AMD EPYC).", "r²SCAN+rVV10 single point with band energies, 2 runs (8 atoms, 48 k-points): 7 s (bands at 4 k-points) and 16 s (bands at 76 k-points) on 4 vCPUs (AMD EPYC).", "Together these used 5.8 vCPU-minutes."]}}